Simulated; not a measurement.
{"formula": "C12H19NO2", "space_group": "Cc", "property": "refractive index and optical absorption", "method": {"name": "r²SCAN+rVV10 by independent particles, moved to HSE06's gap, without excitons, local fields, phonons or spin–orbit coupling", "program": "dft", "known_error": "In our tests on three crystals of molecules or rare-gas atoms the refractive index was 6 to 9% too high, partly because their relaxed cells are denser than the measured ones."}, "notes": ["The onsets rest on HSE06's gap, which is too narrow in such crystals, and leave out excitons, which lower a real edge and so take back much of that error, or reverse it. In our two tests, that gap lay 0.3 and 0.4 eV above the measured edge of absorption.", "Coordinates of k are in the reciprocal axes of the conventional cell.", "The remaining notes are on the crystal's structure and ground state.", "In a crystal of molecules, the gap in r²SCAN+rVV10 was typically 35 to 45% narrower than by G₀W₀ in our tests."], "structure": {"cell": {"a": 14.97, "b": 7.733, "c": 10.786, "beta": 127.61}, "sites": [["C", "4a", 0, 0.0255, 0], ["C", "4a", 0.0202, 0.2972, 0.8243], ["C", "4a", 0.1054, 0.1496, 0.9053], ["C", "4a", 0.1146, 0.0781, 0.0444], ["C", "4a", 0.2545, 0.4728, 0.7904], ["C", "4a", 0.271, 0.2815, 0.4497], ["C", "4a", 0.3362, 0.321, 0.8601], ["C", "4a", 0.3498, 0.1314, 0.5373], ["C", "4a", 0.4064, 0.2492, 0.2857], ["C", "4a", 0.4191, 0.3189, 0.4291], ["C", "4a", 0.4482, 0.3654, 0.8938], ["C", "4a", 0.4554, 0.1753, 0.5519], ["H", "4a", 0.0213, 0.2769, 0.1695], ["H", "4a", 0.0109, 0.011, 0.6067], ["H", "4a", 0.0081, 0.3337, 0.7169], ["H", "4a", 0.0544, 0.4118, 0.8994], ["H", "4a", 0.081, 0.2749, 0.4608], ["H", "4a", 0.082, 0.0442, 0.8228], ["H", "4a", 0.1514, 0.1765, 0.1365], ["H", "4a", 0.1716, 0.033, 0.5948], ["H", "4a", 0.1879, 0.1952, 0.9439], ["H", "4a", 0.1804, 0.4475, 0.7845], ["H", "4a", 0.2253, 0.5018, 0.171], ["H", "4a", 0.3072, 0.0145, 0.4682], ["H", "4a", 0.2976, 0.2105, 0.7806], ["H", "4a", 0.3662, 0.1135, 0.6499], ["H", "4a", 0.3543, 0.2822, 0.9711], ["H", "4a", 0.3515, 0.1354, 0.2419], ["H", "4a", 0.3635, 0.3458, 0.1918], ["H", "4a", 0.4339, 0.3906, 0.7824], ["H", "4a", 0.4889, 0.0627, 0.532], ["O", "4a", 0.019, 0.2813, 0.4677], ["O", "4a", 0.1837, 0.3139, 0.4341], ["N", "4a", 0.3097, 0.3747, 0.3864]], "relaxed_in": "r²SCAN+rVV10", "starting_structure": "a measured one from the Crystallography Open Database"}, "values": {"refractive_index_at_long_wavelengths": 1.66, "electronic_permittivity": 2.74, "refractive_index_at_589_nm": 1.67, "refractive_index_at_589_nm_by_polarisation": {"at 49° from c": 1.64, "along b": 1.66, "at 12° from a": 1.72}, "birefringence_at_long_wavelengths": 0.074, "birefringence_at_589_nm": 0.08, "abbe_number": 61, "onset_of_direct_absorption_at_1_per_μm_eV": 6.35, "onset_above_band_gap_eV": 0.0, "onset_of_direct_absorption_at_10_per_μm_eV": 6.36, "direct_absorption_at_589_nm_per_μm": 0, "efficiency_of_an_ideal_solar_cell_0.5_μm_thick_by_direct_absorption_percent": 0.0}, "ground_state": {"method": "r²SCAN+rVV10", "program": "dft", "energy_above_hull_meV_per_atom": 91, "magnetic_order": "none"}, "notes_on_the_results": {"notes": ["Every transition is moved up by 1.08 eV, which makes the least direct gap 6.35 eV, as in HSE06. That is also its band gap.", "The transition across r²SCAN+rVV10's least direct gap, at the zone-boundary point k = (1, 0, 0), is allowed: its Kane energy 2|p|²/m is 1.38 eV, as a mean over polarisations.", "Some polarisation reaches 1 per μm at 6.35 eV, and at 6.58 eV all of them do, a spread of 0.23 eV. The first polarisation lies at 23° from a and the last at 60° from c, 89° apart.", "Up to 13 eV, the mean ε₂, smoothed by 0.1 eV, has peaks of 1.8 at 6.6 eV and 0.52 at 8.0 eV."]}, "run_times": {"this_property": ["HSE06 single point with band energies (68 atoms, 16 k-points, bands at 6 k-points): 39 s on 16 vCPUs (AMD EPYC).", "r²SCAN+rVV10 single point with independent-particle optics (68 atoms, 36 k-points, 223 bands, k·p interpolation between the k-points): 46 s on 16 vCPUs (AMD EPYC).", "r²SCAN+rVV10 single point with independent-particle optics (68 atoms, 36 k-points, 1 k-point for the optics, 99 empty bands): 41 s on 16 vCPUs (AMD EPYC).", "Together these used 34 vCPU-minutes."]}}